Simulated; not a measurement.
{"formula": "CaLa3Ru", "space_group": "P1", "property": "Bader charges", "method": {"name": "r²SCAN, with Bader's analysis of the density", "program": "our DFT code", "known_error": "In our tests on over 100 crystals, our DFT code's and VASP's mean charges of an element differed by 0.01 e in the median, and by about 0.3 e at most, in perchlorates, where our DFT code's match a calculation with all the electrons."}, "notes": ["Sites are numbered by element in the order of the structure's list, and are given only where an element's atoms differ by 0.05 e or more.", "A Bader charge is not an oxidation state: in a salt it's usually smaller, and in an alloy it also counts how the atoms share the space.", "Our own script averages the atoms' charges, and gives any maximum of the density on a bond between two like atoms of a non-metal or metalloid to those atoms.", "Electrons between the atoms, as in an electride, count as an atom's unless the density has a maximum there."], "structure": {"cell": {"a": 6.88, "b": 7.601, "c": 7.92, "alpha": 74.6, "beta": 88.51, "gamma": 63.91}, "sites": [["Ca", "1a", 0, 0, 0], ["Ca", "1a", 0.0713, 0.5075, 0.8775], ["La", "1a", 0.0728, 0.5057, 0.3789], ["La", "1a", 0.4917, 0.0106, 0.737], ["La", "1a", 0.4963, 0.9989, 0.2442], ["La", "1a", 0.5615, 0.5135, 0.1155], ["La", "1a", 0.5708, 0.5022, 0.6383], ["La", "1a", 0.9881, 0.0062, 0.4961], ["Ru", "1a", 0.3023, 0.7362, 0.3255], ["Ru", "1a", 0.529, 0.2601, 0.444]], "relaxed_in": "r²SCAN", "starting_structure": "a calculated one from the Alexandria database"}, "values": {"mean_charges_e": {"Ca": 0.96, "La": 0.34, "Ru": -1.98}, "charges_of_unlike_sites_e": {"Ca1": 1.08, "Ca2": 0.84, "La1": 0.43, "La2": -0.16, "La3": 0.64, "La4": 0.31, "La5": 0.18, "La6": 0.63, "Ru1": -2.06, "Ru2": -1.9}, "mean_basin_volumes_Å3": {"Ca": 23.3, "La": 40.6, "Ru": 33.2}}, "ground_state": {"method": "r²SCAN", "program": "our DFT code", "energy_above_hull_meV_per_atom": 40, "magnetic_order": "none"}, "run_times": {"this_property": ["Our DFT code, r²SCAN single point with Bader charges (10 atoms, 280 k-points): 65 s on 16 vCPUs (Intel Xeon)."]}}